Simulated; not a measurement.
{"formula": "BiPS4", "space_group": "Ibca", "property": "point defect", "of": {"defect": "Sn on Bi's site", "site": ["Bi", "8e", 0, 0.25, 0.1059]}, "method": {"name": "r²SCAN+rVV10 supercell at one k-point, searched from several starting structures in PBEsol, corrected for its size, and set against HSE06's band edges", "program": "VASP 6.6.1, with our DFT code for the band edges and the permittivity, and pydefect 0.10.1 for the correction", "known_error": "Twenty donors' levels were 0.15 eV from measured ones on average, but the seven deeper than 0.1 eV were 0.4 off and the worst 1.4; formation energies were 0.5 eV off for Schottky and Frenkel pairs, nearly all in halides, and a like calculation of neutral oxygen vacancies was 0.8 eV off."}, "notes": ["Charges from +1 to −1 were calculated, in a supercell of 48 atoms whose images lie 10.6 Å apart. There, at one mean-value k-point, away from Γ, VASP relaxed ten defect structures with PBEsol, and then, with r²SCAN+rVV10, the best at each charge that the defect held. A relaxation stops, often at its first step in the second functional, once it is predicted to gain under 4 meV more in the first or 8 meV in the second, and that gain is counted. One that runs out of steps may have up to 50 meV left. The size correction (after Kumagai and Oba) uses a static permittivity taken as 25 to 96 by axis. In our DFT code's perturbation theory with r²SCAN a polar vibration is too near zero in frequency to fix the permittivity, and that vibration is taken as real and very soft. Of two sites it is on the one that is lowest at a charge of −1, by 0.02 eV in PBEsol. Its other charges were started only there, and on another site its levels may differ.", "Only the nearest neighbours are listed, so longer bonds may be left out.", "The remaining notes are on the crystal's structure and ground state.", "Without spin–orbit coupling, the gap in r²SCAN+rVV10 of a compound of Pb, Bi or Po can be far wider than the real one, as it is in PbTe and Bi₂Te₃.", "With spin–orbit coupling a gap in r²SCAN+rVV10 is usually too narrow, so it needn't be nearer the real one than the gap without."], "caution": "Some of these results are doubtful; see the notes after them.", "values": {"host_band_gap_eV": 2.29, "stable_charges": [1, -1], "transition_levels": [{"charges": "+1/-1", "above_valence_band_eV": 1.06, "below_conduction_band_eV": 1.22}], "formation_energy_with_fermi_level_at_valence_band_top_eV": {"+1": -0.4, "0": 0.83, "-1": 1.73}, "formation_energy_with_fermi_level_in_mid_gap_eV": 0.58, "growth_for_these_energies": {"favours_the_defect": "most", "chemical_potentials_from_elements_at_0_K_eV": {"Sn": -1.07, "Bi": -0.92}, "in_equilibrium_with": ["solid SnS₂ from the Materials Project", "solid SnP₂S₆ from the Materials Project"]}, "capture_of_a_carrier": {"charge_before": 0, "captures": "electron", "zero_phonon_line_eV": 1.39, "relaxation_energy_eV": 0.62, "mean_phonon_energy_meV": 31, "huang_rhys_factor": 20.0, "classical_barrier_to_nonradiative_capture_eV": 0.24, "emission_peak_if_radiative_eV": 0.77, "emission_width_at_300_K_eV": 0.44}}, "structure": {"cell": {"a": 11.058, "b": 10.6, "c": 19.535}, "sites": [["Bi", "8e", 0, 0.25, 0.1059], ["Bi", "8e", 0, 0.25, 0.3624], ["P", "8c", 0.0366, 0, 0.25], ["P", "8d", 0.25, 0.2814, 0], ["S", "16f", 0.0707, 0.0046, 0.6646], ["S", "16f", 0.0958, 0.1108, 0.4964], ["S", "16f", 0.1409, 0.1584, 0.2578], ["S", "16f", 0.2404, 0.1738, 0.0864]], "relaxed_in": "r²SCAN+rVV10", "starting_structure": "a measured one from the Crystallography Open Database"}, "ground_state": {"method": "r²SCAN+rVV10", "program": "our DFT code", "energy_above_hull_meV_per_atom": 0, "magnetic_order": "none"}, "notes_on_the_results": {"notes": ["Aligned by the mean electrostatic potential, HSE06's valence-band top lies 0.38 eV below r²SCAN+rVV10's, and its conduction-band bottom 0.13 eV above r²SCAN+rVV10's, whose gap is 1.78 eV with the supercell's settings. These values leave out spin–orbit coupling, which narrows the ground state's gap by 0.38 eV. Unless it is said below, a deep level stays put while those edges move, so its depth changes by that edge's shift.", "The level (+1/−1) takes more than one electron at once (negative U), and there the charge 0 lies 0.17 eV higher.", "At a charge of −1, it has 6 S at 2.73 to 3.00 Å, where Bi had 6 S at 2.80 to 2.95 Å. At a charge of +1, it has 6 S at 2.54 to 2.68 Å, where Bi had 6 S at 2.80 to 2.95 Å, and lies 0.3 Å off the site.", "At a charge of 0 the defect can capture an electron from the conduction-band bottom, which frees 1.39 eV. The atoms then move, by 4.0 amu^½ Å in mass-weighted distance, and give 0.62 eV to phonons, so the emission peaks at 0.77 eV. Of that relaxation, 0.22 eV is the correction for the cell's size, mostly for the ions' polarisation beyond it. The motion and its forces are only those within the cell. By the forces that set off that motion, the phonons' mean energy is 31 meV, and so the Huang–Rhys factor is 20. That makes the band 0.32 eV wide at half its height in the cold, and 0.44 eV at 300 K. The two states' parabolas cross 0.24 eV up, which is the classical barrier to capture without light. Any error in HSE06's gap passes into these energies. This capture is at the level (0/−1), 0.90 eV above the valence-band top and 1.39 eV below the conduction-band bottom. That isn't among the levels above, since the state at a charge of 0 misses being stable by 0.17 eV where it comes nearest. In that state, with one unpaired electron and 32% of the atoms' spin on one Sn, it has 6 S at 2.62 to 2.89 Å, where Bi had 6 S at 2.80 to 2.95 Å. Stiff modes rule the phonons' mean energy, so the Huang–Rhys factor is a lower bound. In our tests in GaN, this method's emission peaks were 0.15 to 0.9 eV too low.", "With the Fermi level less than 0.40 eV above the valence-band top, or less than 0.56 eV below the conduction-band bottom, its energy is below zero, so it would form until it had pushed the Fermi level back.", "The remaining notes are on the crystal's structure and ground state.", "An estimate puts this formula's other structure higher. It rests on a stored DFT result in our DFT code's r²SCAN+D4, shifted by a fit to the scale of our DFT code's r²SCAN+rVV10. Only the shift depends on a structure that a learned potential relaxed.", "The ground state's band edges weren't searched for again with spin–orbit coupling, so its gap with that may be too wide."]}, "run_times": {"this_property": ["Our DFT code, r²SCAN single point (48 atoms, 12 k-points): 49 s on 4 vCPUs (AMD EPYC).", "Our DFT code, r²SCAN single point (48 atoms, 32 k-points): 18 s on 16 vCPUs (AMD EPYC).", "Our DFT code, r²SCAN single point with band energies, 4 runs (48 atoms): from 14 s (12 k-points, bands at 4 k-points) to 41 s (12 k-points, bands at 37 k-points) on 16 vCPUs (AMD EPYC), summing to 89 s.", "Our DFT code, HSE06 single point with band energies (48 atoms, 9 k-points, bands at 2 k-points): 4.8 min on 32 vCPUs (AMD EPYC).", "Our DFT code, r²SCAN DFPT Γ-point phonons, permittivity and Born charges with their ground state (48 atoms, 16 k-points, further k-points of its own for the field's response): 6.0 min on 16 vCPUs (AMD EPYC).", "Our DFT code, r²SCAN DFPT Γ-point phonons with their ground state (48 atoms, 72 k-points): 21 min on 16 vCPUs (AMD EPYC).", "pydefect, finite-size charge corrections, 20 runs: 2 to 3 s each on 4 vCPUs (AMD EPYC), summing to 43 s.", "Its runs, timed or not, include those on the perfect crystal, and any on an element, but not those behind its hull of competing phases."]}}